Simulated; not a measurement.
{"formula": "Ag2TeO3", "space_group": "P2_1/c", "property": "point defect", "of": {"defect": "Sb on Te's site"}, "method": {"name": "DD-RSH-CAM supercell at one k-point, with the atoms held where r²SCAN left them after a search in PBEsol, and corrected for its size", "program": "VASP 6.6.1, with our DFT code for the band gap and the permittivities, and pydefect 0.10.1 for the correction", "known_error": "Seventeen donors' levels were 0.19 eV from measured ones on average, but the six deeper than 0.1 eV were 0.4 off and the worst 1.7."}, "notes": ["Charges from +1 to −1 were calculated, in a supercell of 96 atoms whose images lie 11.8 Å apart. There, at one mean-value k-point, away from Γ, VASP relaxed nine defect structures with PBEsol, and then, with r²SCAN, the best at each charge that the defect held. A relaxation stops, often at its first step in the second functional, once it is predicted to gain under 4 meV more in the first or 8 meV in the second, and that gain is counted. One that runs out of steps may have up to 50 meV left. The size correction (after Kumagai and Oba) uses a static permittivity of 10.0 to 13.6 by axis.", "VASP then ran DD-RSH-CAM on four of the defect's structures and on the perfect cell, with the atoms held. Those are the states that were stable in r²SCAN or might become so, and the hybrid hasn't tested any other charge. The valence-band top is the perfect cell's highest level, moved by r²SCAN's step from its k-point to the true top, and the gap of 4.1 eV is DD-RSH-CAM's by our DFT code. These values leave out spin–orbit coupling, which narrows the ground state's gap by 0.03 eV. DD-RSH-CAM's share of exact exchange falls from 100% at short range to 19% at long range, which is the inverse of the crystal's electronic permittivity, and is half way between at 0.3 Å.", "Each charge's spin was chosen at a k-point that splits degenerate levels, and in PBEsol unless another came close there, so a higher one may be the true one. Only the nearest neighbours are listed, so longer bonds may be left out.", "In our tests on nine oxides of Zn, Cd or main-group metals, DD-RSH-CAM's gap was always wider than the measured one, by 0.7 eV on average. So this gap may be too wide, and levels may lie nearer one edge or both than is given.", "The remaining notes are on the crystal's structure and ground state.", "r²SCAN puts Cu's and Ag's filled d levels too high, so such a compound's gap is typically 0.8 to 1.5 eV too narrow, and can close."], "caution": "Some of these results are doubtful; see the notes after them.", "values": {"host_band_gap_eV": 4.06, "stable_charges": [0, -1], "further_charges_may_be_stable": true, "transition_levels": [{"charges": "0/-1", "above_valence_band_eV": 1.17, "below_conduction_band_eV": 2.88}]}, "structure": {"cell": {"a": 4.912, "b": 10.467, "c": 7.149, "beta": 93.43}, "sites": [["Ag", "4e", 0.2635, 0.0737, 0.3861], ["Ag", "4e", 0.2625, 0.7521, 0.8867], ["Te", "4e", 0.2427, 0.0978, 0.8642], ["O", "4e", 0.1409, 0.611, 0.6277], ["O", "4e", 0.2424, 0.531, 0.1799], ["O", "4e", 0.2753, 0.2377, 0.6997]], "relaxed_in": "r²SCAN", "starting_structure": "a measured one from the Crystallography Open Database"}, "ground_state": {"method": "r²SCAN", "program": "our DFT code", "energy_above_hull_meV_per_atom": 32, "magnetic_order": "none"}, "notes_on_the_results": {"notes": ["A charge of +1 isn't counted, since its last carriers may belong to the host, and stay near the defect only in so small a cell. But it may be a real state of the defect.", "As the Fermi level rises through the gap, the defect's charge seems to go from +1 to 0, then −1. (+1/0) isn't settled, and came out 0.33 eV above the valence-band top and 3.72 eV below the conduction-band bottom. (0/−1) lies 1.17 eV above the valence-band top and 2.88 eV below the conduction-band bottom.", "Counting from the valence-band top, the study from r²SCAN's energies, in HSE06's gap of 3.1 eV, has (0/−1) at 0.98 eV. That puts (0/−1) 2.14 eV below HSE06's conduction-band bottom.", "At a charge of −1, it has 3 O at 1.98 Å, where Te had 3 O at 1.89 Å. At a charge of 0, with one unpaired electron and 78% of the atoms' spin on one Ag and two O, it has 3 O at 1.95 to 2.01 Å, where Te had 3 O at 1.89 Å. At a charge of +1, with two unpaired electrons and 64% of the atoms' spin on three O and one Ag, it has 3 O at 1.97 to 2.02 Å, where Te had 3 O at 1.89 Å.", "At a charge of +1, DD-RSH-CAM leaves a force of 1.8 eV/Å, net of any in the perfect cell, on an atom, so that state might gain up to some tenths of an eV by relaxing."]}, "run_times": {"this_property": ["Our DFT code, r²SCAN DFPT permittivity and Born charges with their ground state (24 atoms, 48 k-points, further k-points of its own for the field's response): 29 s on 16 vCPUs (AMD EPYC).", "Our DFT code, RPA@r²SCAN dielectric matrix at one q-point with its ground state (24 atoms, 2 k-points, 1,530 empty bands, 150 eV screening cutoff): 53 s on 16 vCPUs (AMD EPYC).", "Our DFT code, DD-RSH-CAM single point (24 atoms, 45 k-points): 5.6 min on 16 vCPUs (AMD EPYC).", "Our DFT code, DD-RSH-CAM's screened stand-in single point with band energies (24 atoms, 45 k-points, bands at 1 k-point): 6.9 min on 16 vCPUs (AMD EPYC).", "Our DFT code, r²SCAN single point (24 atoms, 36 k-points): 12 s on 4 vCPUs (AMD EPYC 9R45).", "Our DFT code, HSE06 single point with band energies (24 atoms, 45 k-points, bands at 1 k-point): 5.6 min on 16 vCPUs (AMD EPYC).", "Our DFT code, r²SCAN single point with band energies (24 atoms, 72 k-points, bands at 4 k-points): 14 s on 16 vCPUs (AMD EPYC).", "Our DFT code, r²SCAN DFPT Γ-point phonons, permittivity and Born charges with their ground state (24 atoms, 48 k-points, further k-points of its own for the field's response): 2.0 min on 16 vCPUs (Intel Xeon).", "pydefect, finite-size charge corrections, 18 runs: 2 to 4 s each on 4 vCPUs (AMD EPYC), summing to 45 s.", "Its runs, timed or not, include those on the perfect crystal, and the semilocal search for the defect's structures."]}}